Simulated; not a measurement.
{"formula": "Fe4Co2SnSi", "space_group": "P-4m2", "property": "optical response and colour of a metal", "method": {"name": "r²SCAN", "program": "dft", "known_error": "In our tests on 21 metals, its reflectance near 633 nm missed the measured one by 4 percentage points in the median, but by 19 to 28 in copper, TiN and AuAl₂, and in an earlier test by 38 in VN."}, "notes": ["The spectrum is that of independent particles, without local fields or spin–orbit coupling. The free electrons' damping isn't calculated, but taken as 0.1 eV. The transitions between bands are smeared by 0.1 eV, and their lifetimes, which would smooth peaks and dips, are left out.", "A reflectance is a flat surface's at normal incidence, and the colour is that of its mirror reflection in daylight. They and ε are means over polarisations. The film is free-standing and has that mean ε, and the sunlight is AM1.5G. The sphere is far smaller than the wavelength, and a value for a range is a mean over photon energy.", "These are the figures of the magnetic order that is given, and can change much with that order. The plasma energy and colour can be far off if the moments are false.", "The lowest plasmon is taken as the first energy at which ε₁ rises through zero with an ε₂ under 2, or under 5 if that zero is sharp. The strongest peak of energy loss can lie far higher. Over 8 eV ε₁ often grazes zero, so the plasmon can be many eV wide, and another zero could have counted. Its energy hasn't been tested against measurement.", "The remaining notes are on the crystal's structure and ground state.", "r²SCAN puts the magnetic metals Cr, Fe and Co too low in energy beside many of their compounds, so one that has been made can seem unstable, most of all where that element is among its competing phases. r²SCAN puts grey tin, the reference for Sn, about 0.1 eV per atom too far below white tin, the metal (against the real difference in Mehl et al., arXiv:2010.07168). So a metal's formation energy can be about 0.1 eV too high for each Sn atom, as our fit to measured intermetallics also finds, with a wide scatter. That changes its energy above the hull only where elemental Sn is a competing phase.", "r²SCAN can give a metal moments that are too large, or that the real one lacks, and can choose the wrong order."], "structure": {"cell": {"a": 4.063, "c": 5.857}, "sites": [["Fe", "1a", 0, 0, 0], ["Fe", "1c", 0.5, 0.5, 0.5], ["Fe", "2g", 0, 0.5, 0.2688], ["Co", "2g", 0, 0.5, 0.7289], ["Sn", "1b", 0.5, 0.5, 0], ["Si", "1d", 0, 0, 0.5]], "relaxed_in": "r²SCAN", "starting_structure": "a calculated one from the Open Quantum Materials Database"}, "values": {"unscreened_plasma_energy_of_free_electrons_eV": 5.52, "least_unscreened_plasma_energy_over_polarisations_eV": 5.31, "polarisation_of_plasmon_and_onset": "none, as they are those of the mean ε", "lowest_plasmon_eV": 20.05, "interband_onset_eV": null, "reflectance_percent": {"450 nm": 53, "550 nm": 56, "633 nm": 59, "650 nm": 59}, "permittivity_at_633_nm": {"ε1": -3.5, "ε2": 22}, "interband_ε2": {"0.5 eV": 24, "0.75 eV": 9.1, "1 eV": 18, "1.25 eV": 17, "1.5 eV": 23, "2 eV": 21, "3 eV": 12, "5 eV": 6.7}, "plasmonic_quality_−ε1/ε2_at_633_nm": 0.16, "colour_CIELAB": {"L*": 80, "a*": 1, "b*": 3, "C*": 3}, "sunlight_absorbed_by_an_opaque_piece_percent": 40, "daylight_through_a_10_nm_film_percent": 23, "width_of_hyperbolic_range_eV": 0.0, "absorption_of_a_small_sphere_in_water_um2_per_um3": {"400 to 700 nm": 16, "700 to 1350 nm": 6.0}, "mean_interband_ε2_from_800_to_2500_nm": 16}, "ground_state": {"method": "r²SCAN", "program": "dft", "energy_above_hull_meV_per_atom": 136, "magnetic_order": "ferromagnetic"}, "notes_on_the_results": {"notes": ["The free electrons' plasma energy is 5.52 eV (5.6 across c and 5.3 along c). The mean ε₁ first rises through zero at 1.22 eV, but with an ε₂ of 18 that is too damped to count as a plasmon. The lowest zero that is sharp, or has little loss, is the plasmon at 20.05 eV.", "Up to 8 eV, the mean ε₂ of the transitions between bands has local peaks of 28 at 1.7 eV and 8.3 at 6.4 eV. It is already over 1 at 0.3 eV, the lowest energy that is looked at, so no onset is given. A clear window, in which it stays under 1 just above the plasmon, is looked for only where the plasmon lies under 5 eV.", "The absorption of a small sphere of it in water has no strong, clear peak between 0.5 and 5 eV, but rises to 54 μm² per μm³ by 5 eV. The sphere's plasmon needs ε₁ near −3.5 and a small ε₂.", "From 6.47 eV to 6.72 eV, ε₁ is negative for one polarisation and positive for another, and that is the widest of several such stretches. But to count as hyperbolic it has to be larger in size than ε₂ in both, and no such range is 0.05 eV wide. Within that stretch it comes nearest at 6.56 eV, where ε is 0.52 + 7.9i across c and −0.25 + 7.5i along c."]}, "run_times": {"this_property": ["r²SCAN single point with independent-particle optics (8 atoms, 864 k-points, 129 bands, k·p interpolation between the k-points, spin-polarised): 4.1 min on 4 vCPUs (AMD EPYC)."]}}